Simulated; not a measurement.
{"formula": "VFeIrGa", "space_group": "F-43m", "property": "altermagnetism and spin splitting", "method": {"name": "r²SCAN", "program": "dft", "known_error": "Its classing of a given order agreed with a second analysis for all 137 antiferromagnets in our tests, so it is as sure as the calculated order and structure."}, "notes": ["The values leave out spin–orbit coupling.", "The remaining notes are on the crystal's structure and ground state.", "r²SCAN puts the magnetic metals Cr, Fe and Co too low in energy beside many of their compounds, so one that has been made can seem unstable, most of all where that element is among its competing phases.", "r²SCAN can give a metal moments that are too large, or that the real one lacks, and can choose the wrong order."], "caution": "The crystal's structure or ground state is in some doubt; see the notes after the results.", "structure": {"cell": {"a": 5.95}, "sites": [["V", "4a", 0, 0, 0], ["Fe", "4c", 0.25, 0.25, 0.25], ["Ir", "4d", 0.75, 0.75, 0.75], ["Ga", "4b", 0.5, 0.5, 0.5]], "relaxed_in": "r²SCAN", "starting_structure": "a calculated one from the Open Quantum Materials Database"}, "values": {"is_altermagnet": false, "largest_spin_moment_within_a_sphere_μB": 2.42}, "ground_state": {"method": "r²SCAN", "program": "dft", "energy_above_hull_meV_per_atom": 14, "magnetic_order": "antiferromagnetic"}, "notes_on_the_results": {"notes": ["In the calculated order, spins are opposed in 2/3 of the Fe–Fe pairs at 4.21 Å and in none at 5.95 Å. The real crystal's pattern can be another.", "It isn't an altermagnet, since a translation takes one spin's atoms to the other's, which makes the two spins' bands the same at every k-point. None of the orders that were searched is one.", "The remaining notes are on the crystal's structure and ground state.", "In its magnetic order, a distortion strains the crystal by up to 2.2%, which is averaged out in the structure that is given."]}}